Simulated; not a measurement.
{"formula": "YPdZn", "space_group": "P-62m", "property": "optical response and colour of a metal", "method": {"name": "r²SCAN", "program": "dft", "known_error": "In our tests on 21 metals, its reflectance near 633 nm missed the measured one by 4 percentage points in the median, but by 19 to 28 in copper, TiN and AuAl₂, and in an earlier test by 38 in VN."}, "notes": ["The spectrum is that of independent particles, without local fields or spin–orbit coupling. The free electrons' damping isn't calculated, but taken as 0.1 eV. The transitions between bands are smeared by 0.1 eV, and their lifetimes, which would smooth peaks and dips, are left out.", "A reflectance is a flat surface's at normal incidence, and the colour is that of its mirror reflection in daylight. They and ε are means over polarisations. The film is free-standing and has that mean ε, and the sunlight is AM1.5G. The sphere is far smaller than the wavelength, and a value for a range is a mean over photon energy.", "The lowest plasmon is taken as the first energy at which ε₁ rises through zero with an ε₂ under 2, or under 5 if that zero is sharp. The strongest peak of energy loss can lie far higher. Over 8 eV ε₁ often grazes zero, so the plasmon can be many eV wide, and another zero could have counted. Its energy hasn't been tested against measurement.", "The remaining notes are on the crystal's structure and ground state.", "A real form can lie above another if it is made at high pressure or temperature. DFT can also misrank two forms, as r²SCAN puts rutile above anatase, and hcp Co above bcc."], "caution": "The crystal's structure or ground state is in some doubt; see the notes after the results.", "values": {"unscreened_plasma_energy_of_free_electrons_eV": 3.81, "least_unscreened_plasma_energy_over_polarisations_eV": 3.18, "polarisation_of_plasmon_and_onset": "along c", "lowest_plasmon_eV": 12.31, "interband_onset_eV": null, "reflectance_percent": {"450 nm": 46, "550 nm": 48, "633 nm": 59, "650 nm": 60}, "permittivity_at_633_nm": {"ε1": -6.4, "ε2": 12}, "interband_ε2": {"0.5 eV": 115, "0.75 eV": 67, "1 eV": 30, "1.25 eV": 27, "1.5 eV": 16, "2 eV": 11, "3 eV": 9.5, "5 eV": 6.4}, "plasmonic_quality_−ε1/ε2_at_633_nm": 0.54, "colour_CIELAB": {"L*": 77, "a*": 3, "b*": 4, "C*": 5}, "sunlight_absorbed_by_an_opaque_piece_percent": 37, "daylight_through_a_10_nm_film_percent": 35, "width_of_hyperbolic_range_eV": 0.0, "absorption_of_a_small_sphere_in_water_um2_per_um3": {"400 to 700 nm": 23, "700 to 1350 nm": 5.5}, "mean_interband_ε2_from_800_to_2500_nm": 45}, "structure": {"cell": {"a": 7.256, "c": 3.849}, "sites": [["Y", "3f", 0.4056, 0, 0], ["Pd", "1a", 0, 0, 0], ["Pd", "2d", "1/3", "2/3", 0.5], ["Zn", "3g", 0.7509, 0, 0.5]], "relaxed_in": "r²SCAN", "starting_structure": "a calculated one from the Materials Project"}, "ground_state": {"method": "r²SCAN", "program": "dft", "energy_above_hull_meV_per_atom": 13, "magnetic_order": "none"}, "notes_on_the_results": {"notes": ["The free electrons' plasma energy is 3.81 eV (3.2 across c and 4.8 along c). The plasmon is given for light polarised along c, where the crystal conducts best. That polarisation's ε₁ first rises through zero at 3.13 eV, but with an ε₂ of 9.5 that is too damped to count as a plasmon. The lowest zero that is sharp, or has little loss, is the plasmon at 12.31 eV.", "For light polarised along c, the ε₂ of the transitions between bands is already over 1 at 0.3 eV, the lowest energy that is looked at, so no onset is given. A clear window, in which it stays under 1 just above the plasmon, is looked for only where the plasmon lies under 5 eV.", "The absorption of a small sphere of it in water has no strong, clear peak between 0.5 and 5 eV, but rises to 74 μm² per μm³ by 5 eV. The sphere's plasmon needs ε₁ near −3.5 and a small ε₂.", "From 3.14 eV to 3.42 eV, ε₁ is negative for one polarisation and positive for another. But to count as hyperbolic it has to be larger in size than ε₂ in both, and no such range is 0.05 eV wide. Within that stretch it comes nearest at 3.26 eV, where ε is −1.0 + 9.0i across c and 1.1 + 10i along c.", "The remaining notes are on the crystal's structure and ground state.", "The crystal lies 13 meV per atom above another structure of this formula, one from the Materials Project in space group Pnma."]}, "run_times": {"this_property": ["r²SCAN single point with independent-particle optics (9 atoms, 396 k-points, 81 empty bands): 52 min on 4 vCPUs (AMD EPYC)."]}}